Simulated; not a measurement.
{"formula": "BaAg2SnTe3Se", "space_group": "P1", "property": "band gap under pressure", "method": {"name": "r²SCAN+rVV10, from cells of slightly less and more volume with the shape and atoms relaxed, at 0 K", "program": "dft", "known_error": "In our tests of r²SCAN on nine mostly stiff crystals without moments, the gap's dE/d ln V was on average 1.0 eV from the measured one and its dE/dP 7 meV per GPa, though a soft crystal's error per GPa can be many times that."}, "notes": ["The slopes leave out spin–orbit coupling, which can change them.", "The remaining notes are on the crystal's structure and ground state.", "r²SCAN+rVV10 puts Cu's and Ag's filled d levels too high, so such a compound's gap is typically 0.6 to 1.1 eV too narrow, and can close."], "caution": "The crystal's structure or ground state is in some doubt; see the notes after the results.", "structure": {"cell": {"a": 6.913, "b": 6.9, "c": 6.987, "alpha": 109.08, "beta": 115.9, "gamma": 102.51}, "sites": [["Ag", "1a", 0, 0, 0], ["Ag", "1a", 0.3768, 0.4158, 0.1493], ["Ba", "1a", 0.1834, 0.7509, 0.5073], ["Sn", "1a", 0.7131, 0.2148, 0.5096], ["Te", "1a", 0.1007, 0.5967, 0.916], ["Te", "1a", 0.3176, 0.267, 0.4892], ["Te", "1a", 0.6687, 0.2114, 0.0964], ["Se", "1a", 0.7298, 0.8581, 0.5378]], "relaxed_in": "r²SCAN+rVV10", "starting_structure": "a calculated one from the Open Quantum Materials Database"}, "values": {"gap_slope_with_pressure_meV_per_GPa": -90.5, "gap_slope_with_log_volume_eV": 2.6, "least_direct_gap_slope_with_log_volume_eV": 2.6, "hydrostatic_bulk_modulus_GPa": 28.7}, "ground_state": {"method": "r²SCAN+rVV10", "program": "dft", "energy_above_hull_meV_per_atom": 40, "band_gap_eV": 0.23, "band_gap_with_spin_orbit_eV": 0.26, "magnetic_order": "none"}, "notes_on_the_results": {"notes": ["With 1% less and more volume (steps of 0.01 in ln V), and the shape and atoms relaxed, the pressure changes by +0.29 and −0.28 GPa, which is a bulk modulus of 28.7 GPa. Each 1% of volume changes a by 0.38%, b by 0.29% and c by 0.38%, and the angles too.", "The r²SCAN+rVV10 gap changes by −27 meV when squeezed and by +25 meV when stretched, so dE/d ln V is 2.60 eV and dE/dP is −90.5 meV per GPa.", "The gap stays direct, so the least direct gap has nearly the same slope.", "The remaining notes are on the crystal's structure and ground state.", "The crystal's relaxation moved far from the starting structure."]}, "run_times": {"this_property": ["r²SCAN+rVV10 relaxation in a fixed cell, 11 runs (8 atoms, 180 k-points): from 17 s (1 step) to 83 s (6 steps) on 16 vCPUs (AMD EPYC), summing to 8.3 min.", "r²SCAN+rVV10 single point with band energies, 3 runs (8 atoms, 120 k-points, bands at 260 k-points): 20 to 48 s each on 16 vCPUs (AMD EPYC), summing to 90 s.", "Together these used 2.6 vCPU-hours."]}}